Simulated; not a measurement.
{"formula": "MgHg3S4", "space_group": "P-43m", "property": "self-trapping of a carrier as a small polaron", "of": {"carrier": "hole"}, "method": {"name": "r²SCAN+rVV10 supercell at one k-point, searched from several distortions in PBEsol, with the carrier's self-interaction avoided by taking its energy from an orbital of the distorted, neutral cell and its forces from a run with a twentieth of it, and corrected for the cell's size", "program": "VASP 6.6.1, with our DFT code for the permittivities, and pydefect 0.10.1 for the correction", "known_error": "In 34 cases in oxides and halides, of which only three were free holes, it agreed with measurement on whether a carrier traps itself."}, "notes": ["The values leave out spin–orbit coupling.", "The remaining notes are on the crystal's structure and ground state.", "Without spin–orbit coupling, a narrow gap in r²SCAN+rVV10 of a compound of Sb, Te, Hg or Tl can be too wide as well as too narrow."], "caution": "Some of these results are doubtful; see the notes after them.", "structure": {"cell": {"a": 5.83}, "sites": [["Mg", "1a", 0, 0, 0], ["Hg", "3c", 0, 0.5, 0.5], ["S", "4e", 0.2422, 0.2422, 0.2422]], "relaxed_in": "r²SCAN+rVV10", "starting_structure": "a calculated one from the Alexandria database"}, "values": {"trapping_energy_eV": 0.0}, "ground_state": {"method": "r²SCAN+rVV10", "program": "our DFT code", "energy_above_hull_meV_per_atom": 54, "magnetic_order": "none"}, "notes_on_the_results": {"notes": ["The supercell has 48 atoms, and its images lie 10.1 Å apart. In that cell, at one mean-value k-point, away from Γ, VASP relaxed three starting distortions with PBEsol, and then with r²SCAN+rVV10 the lowest that stayed localised and the likeliest that didn't. In r²SCAN+rVV10, at that k-point, the undistorted cell's highest filled orbital is 68% on S and 32% on Hg, counting only what lies within spheres about the atoms.", "No self-trapped hole was found. Held on a single S (one with 3 Hg and 1 Mg neighbours), it costs 0.36 eV more than a free hole at the valence-band top, and is on the verge of spreading out. So the trapping energy is given as 0. A large polaron, wider than the cell, isn't ruled out.", "A starting distortion around a single atom was calculated for S and Hg, and for no other element. The valence-band top is mixed with Hg's 5d levels, which r²SCAN+rVV10 puts too high. That favours a free hole, so a hole that would trap itself may have been missed."]}, "run_times": {"this_property": ["Our DFT code, r²SCAN single point, 2 runs (8 atoms): 7 s (54 k-points) and 13 s (256 k-points) on 4 vCPUs (Intel Xeon).", "Our DFT code, r²SCAN single point with band energies, 2 runs (8 atoms, 108 k-points): 5 s (bands at 3 k-points) and 9 s (bands at 51 k-points) on 4 vCPUs.", "Our DFT code, r²SCAN DFPT Γ-point phonons, permittivity and Born charges with their ground state (8 atoms, 108 k-points, 9×9×9 k-mesh for the density and further k-points of its own for the field's response): 50 s on 16 vCPUs (AMD EPYC).", "pydefect, finite-size charge corrections, 3 runs: 2 to 4 s each on 4 vCPUs (Intel Xeon), summing to 10 s."]}}